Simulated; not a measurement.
{"formula": "HoCr4Al8", "space_group": "I4/mmm", "property": "orbital make-up of the electronic states", "method": {"name": "r²SCAN, with Löwdin's projections of the states", "program": "our DFT code", "known_error": "In our tests on 61 crystals, our DFT code and VASP agreed within 0.05 eV on a centre and 1 point on a share nine times in ten, but another choice of orbitals often changes a share by 10 to 60% of itself, and typically moves a centre by 0.1 eV, or by 0.3 for an early metal's d and 0.7 for a metal's p."}, "notes": ["Our DFT code projects the states on free atoms' orbitals, made orthogonal by Löwdin's method, and our own script averages over energy, so counts and shares are approximate.", "A shell's centre is the mean energy of the middle 80% of its filled states, over all its element's atoms, and its marks are the means around their 10% and 90% points. Its count includes its share of the bonds, so a formally empty shell has one too.", "Energies are from the Fermi level, and states are counted down to −17 eV. A shell may have gaps between its marks, so its centre is a mean and needn't be a level. Weight in a distant band can pull a mark far out, and the centre too.", "Densities of states are of both spins, and are converged to about 5%, except beside narrow peaks and in dips. Those at the Fermi level are averaged over about 0.1 eV, so beside a steep edge they take in its tail.", "The rest of the states lies in shells that aren't named, such as most elements' outer s, or in no orbital, as between the atoms. Most metals' empty p shells aren't projected on, so their neighbours' counts and shares take in part of that weight.", "The d shell of Ho is wide enough to take in part of the neighbours' states, so its weight in the filled states and at the Fermi level can be too high.", "The remaining notes are on the crystal's structure and ground state.", "Ho is calculated as trivalent, with its 4f electrons held in the core, so their moment and levels are left out. Its PAW file is pslibrary's, regenerated with an added f projector that was set by agreement with VASP.", "r²SCAN can give a metal moments that are too large, or that the real one lacks, and can choose the wrong order."], "structure": {"cell": {"a": 8.995, "c": 5.184}, "sites": [["Ho", "2a", 0, 0, 0], ["Cr", "8f", 0.25, 0.25, 0.25], ["Al", "8i", 0.3483, 0, 0], ["Al", "8j", 0.275, 0.5, 0]], "relaxed_in": "r²SCAN", "starting_structure": "a calculated one from the Materials Project"}, "values": {"filled_shells": {"Ho 5d": {"electrons_per_atom": 2.3, "centre_eV": -2.48, "lower_mark_eV": -6.0, "upper_mark_eV": -0.6}, "Cr 3d": {"electrons_per_atom": 5.1, "centre_eV": -2.46, "lower_mark_eV": -4.3, "upper_mark_eV": -1.1}, "Al 3p": {"electrons_per_atom": 2.2, "centre_eV": -3.67, "lower_mark_eV": -7.6, "upper_mark_eV": -1.0}}, "states_at_the_fermi_level_per_eV_per_atom": 0.28, "mean_states_per_eV_per_atom_in_ranges_from_the_fermi_level": {"−1.5 to 0 eV": 0.4, "−0.3 to 0 eV": 0.24, "0 to 0.3 eV": 0.27, "0 to 1.5 eV": 0.66}, "shares_at_the_fermi_level_percent": {"Cr 3d": 45, "Al 3p": 31, "Ho 5d": 11, "the rest": 13}, "states_at_the_fermi_level_per_eV_per_atom_of_its_element": {"Ho 5d": 0.42, "Cr 3d": 0.41, "Al 3p": 0.14}}, "ground_state": {"method": "r²SCAN", "program": "our DFT code", "energy_above_hull_meV_per_atom": 0, "magnetic_order_without_4f_moments": "antiferromagnetic"}, "notes_on_the_results": {"notes": ["Within 1.5 eV of the Fermi level the density of states, per eV and atom and averaged over about 0.1 eV, is highest (1.03) at the upper end of that range. Within 1.5 eV of the Fermi level it is lowest (0.22) at −0.20 eV."]}, "run_times": {"this_property": ["Our DFT code, r²SCAN single point with density of states (26 atoms, 112 k-points, 832-point k-mesh for the density of states, spin-polarised): 51 s on 16 vCPUs (AMD EPYC)."]}}